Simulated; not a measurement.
{"formula": "Sc5RuIr4", "space_group": "P4/mmm", "property": "electric field gradients and quadrupole couplings", "method": {"name": "r²SCAN", "program": "dft", "known_error": "These runs use's own PAW data, which differ from the ground state's."}, "notes": ["The gradients are for atoms at rest. Vzz is the tensor's principal value of largest size. A coupling is the size of eQVzz/h, for the isotope's tabulated quadrupole moment Q (Stone, IAEA, INDC(NDS)-0833, 2021). A site's number counts its element's sites in the structure's order.", "Spin–orbit coupling is left out, which can move the gradients at and beside Ir. In our tests it moved some heavy elements' by next to nothing, and Bi's in Bi₂Se₃ by over half."], "caution": "Some of these results are doubtful; see the notes after them.", "values": {"sites": {"Sc1": {"Vzz_1e21_V_per_m2": -0.06, "asymmetry": 0.0, "isotope": "45Sc", "quadrupole_coupling_size_MHz": 0.343, "highest_NQR_line_MHz": 0.074}, "Sc2": {"Vzz_1e21_V_per_m2": 0.0}, "Sc3": {"Vzz_1e21_V_per_m2": null}, "Ru": {"Vzz_1e21_V_per_m2": 2.33, "asymmetry": 0.0, "isotope": "101Ru", "quadrupole_coupling_size_MHz": 25.9, "highest_NQR_line_MHz": 7.78}, "Ir1": {"Vzz_1e21_V_per_m2": -1.06, "asymmetry": 0.0, "Vzz_axis": "along c", "isotope": "191Ir", "quadrupole_coupling_size_MHz": 20.8, "highest_NQR_line_MHz": 10.4}, "Ir2": {"Vzz_1e21_V_per_m2": -3.03, "asymmetry": 0.0, "Vzz_axis": "along c", "isotope": "191Ir", "quadrupole_coupling_size_MHz": 59.9, "highest_NQR_line_MHz": 29.9}}}, "structure": {"cell": {"a": 3.201, "c": 16.079}, "sites": [["Sc", "1a", 0, 0, 0], ["Sc", "2g", 0, 0, 0.2017], ["Sc", "2g", 0, 0, 0.4028], ["Ru", "1d", 0.5, 0.5, 0.5], ["Ir", "2h", 0.5, 0.5, 0.1002], ["Ir", "2h", 0.5, 0.5, 0.3005]], "relaxed_in": "r²SCAN", "starting_structure": "a calculated one from the Alexandria database"}, "ground_state": {"method": "r²SCAN", "program": "dft", "energy_above_hull_meV_per_atom": 14, "magnetic_order": "none"}, "notes_on_the_results": {"notes": ["In 10²¹ V/m², Vzz comes out as +0.13 (asymmetry 0.00) at Sc3. That isn't given as a value, since it changes much with the k-points.", "At Ir1, a coarser mesh of k-points changes the gradient by 9%.", "At Ir2, a coarser mesh of k-points changes the gradient by 5%.", "By Löwdin's projections in the DFT code, Ir1's d orbitals hold 8.12 electrons, and dxy + dx²−y² − (dxz + dyz)/2 − dz² is −0.01, with z along the axis of Vzz; Ir2's d orbitals hold 8.12 electrons, and dxy + dx²−y² − (dxz + dyz)/2 − dz² is −0.02, with z along the axis of Vzz. These counts move charge from anions to cations, so they compare only between sites with like neighbours, and to about 0.03 electron. A positive imbalance makes Vzz more positive, but uneven p orbitals, which aren't counted, often outweigh it.", "At Sc2, Vzz is under 0.005 in size, and is counted as zero.", "The gradient at Ir1 and Ir2 is less sure than the known error says.", "At Sc1 and Ru, a coarser mesh of k-points may change the gradient by up to a quarter, or by 0.04 × 10²¹ V/m² where it is small."]}, "run_times": {"this_property": ["r²SCAN single point with electric field gradients (10 atoms, 2,400 k-points): 67 s on 4 vCPUs (Intel Xeon).", "r²SCAN single point with electric field gradients on a coarser k-mesh as a check (10 atoms, 1,176 k-points): 66 s on 4 vCPUs (Intel Xeon).", "r²SCAN single point (10 atoms, 512 k-points): 24 s on 4 vCPUs (AMD EPYC).", "Together these used 10 vCPU-minutes."]}}